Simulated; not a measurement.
{"formula": "ZnMo2O7", "space_group": "P2_1", "property": "effective masses", "method": {"name": "r²SCAN without spin–orbit coupling or phonons, as the bare bands' conductivity masses, averaged over each edge's carriers at 300 K", "program": "The DFT code and BoltzTraP2 26.3.1"}, "notes": ["A carrier's mass is the harmonic mean over directions.", "The distance to the next band is the least at one k-point, among the states within 0.1 eV of the edge.", "Values are capped at 50 mₑ. A heavier mass is only rough, and the interpolation's noise can make it far too light.", "Coordinates of k are in the reciprocal axes of the conventional cell.", "The remaining notes are on the crystal's structure and ground state.", "In a wide-gap oxide of Ti, V, Nb, Ta, Mo or W, the gap in r²SCAN is typically 0 to 15% below the measured edge of absorption, by our tests."], "caution": "Some of these results are doubtful; see the notes after them.", "structure": {"cell": {"a": 5.3, "b": 8.853, "c": 7.754, "beta": 84.66}, "sites": [["Zn", "2a", 0.1483, 0, 0.4005], ["Mo", "2a", 0.3242, 0.476, 0.8881], ["Mo", "2a", 0.3854, 0.6163, 0.3374], ["O", "2a", 0.0241, 0.5057, 0.818], ["O", "2a", 0.1964, 0.4897, 0.4641], ["O", "2a", 0.2551, 0.7885, 0.41], ["O", "2a", 0.3096, 0.0887, 0.6004], ["O", "2a", 0.4025, 0.2865, 0.8656], ["O", "2a", 0.3252, 0.5358, 0.1174], ["O", "2a", 0.4564, 0.0777, 0.2461]], "relaxed_in": "r²SCAN", "starting_structure": "a calculated one from the Alexandria database"}, "values": {"electron_mass_mₑ": 11, "electron_masses_by_direction_mₑ": {"at 2° from the normal to the bc plane": 7.2, "along b": 8.8, "at 2° from c": 32}, "electron_density_of_states_mass_mₑ": 11, "effective_density_of_conduction_states_at_300_K_per_cm3": 8.7e+20, "conduction_bottom_at": "zone-boundary point k = (0.5, 0, 0)", "distance_to_the_next_conduction_band_eV": 0.0, "hole_mass_mₑ": 4.9, "hole_masses_by_direction_mₑ": {"along a": 1.9, "along b": 15, "normal to the ab plane": "over 50"}, "hole_density_of_states_mass_mₑ": 6.5, "effective_density_of_valence_states_at_300_K_per_cm3": 4.1e+20, "valence_top_at": "zone-boundary point k = (0.5, 0, 0)", "distance_to_the_next_valence_band_eV": 0.0}, "ground_state": {"method": "r²SCAN", "program": "dft", "energy_above_hull_meV_per_atom": 52, "magnetic_order": "none"}, "notes_on_the_results": {"notes": ["Holes, whose edge lies at the zone-boundary point k = (0.5, 0, 0): 1.91 mₑ along a, 14.9 along b and 58 normal to the ab plane, with a harmonic mean of 4.94. Their density-of-states mass, with all bands and valleys, is 6.48 mₑ. At the edge's own wavevector, the next band lies 0.10 eV lower. Among the states within 0.1 eV of the edge, that vertical distance falls to zero.", "The remaining notes are on the crystal's structure and ground state.", "The crystal's relaxation moved far from the starting structure."], "on_the_method": {"known_error": "We have no test on bands as narrow as its electrons' and holes', whose masses depend strongly on the functional, and whose real carriers often hop as small polarons."}}, "run_times": {"this_property": ["r²SCAN single point with band energies, 5 runs (20 atoms, 36 k-points): from 17 s (bands at 53 k-points) to 74 s (bands at 320 k-points) on 16 vCPUs (AMD EPYC), summing to 3.9 min.", "r²SCAN single point with band energies (20 atoms, 36 k-points, bands at 1 k-point): 23 s on 4 vCPUs (AMD EPYC).", "BoltzTraP2, band interpolation and Boltzmann transport (20 atoms, 8 bands, 358 irreducible k-points): 4 s on 4 vCPUs (Intel Xeon).", "Together these used 64 vCPU-minutes."]}}